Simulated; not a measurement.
{"formula": "Cr7C3", "space_group": "Pnma", "property": "a calculation that gave no result", "of": "relaxed structure and ground state", "method": {"name": "r²SCAN", "program": "VASP 6.6.1", "in_general": "The crystal is relaxed with density functional theory in VASP, a plane-wave PAW code, using r²SCAN, a meta-GGA functional, with spin. DFT starts from a learned potential's guess (PET-MAD or PET-OMat) where that lies near the starting structure, and from the starting structure too where the guess goes far. A few collinear magnetic orders are tried wherever a moment survives, and the relaxation keeps the starting symmetry unless such an order lowers it. All this is at 0 K, for perfectly ordered crystals, without zero-point energy, spin–orbit coupling, a Hubbard U or long-range dispersion forces. VASP gives the energies, forces and stresses, and our own optimiser moves the atoms and the cell, with the stress corrected for the finite cutoff."}, "notes": ["Its times may leave out other runs that it had begun."], "structure": {"relaxed_in": null, "starting_structure": "a measured one from the Crystallography Open Database", "before_relaxation": {"space_group": "Pnma", "cell": {"a": 4.526, "b": 7.01, "c": 12.142}, "sites": [["Cr", "4c", 0.057, 0.25, 0.126], ["Cr", "4c", 0.25, 0.25, 0.706], ["Cr", "4c", 0.261, 0.25, 0.916], ["Cr", "8d", 0.056, 0.064, 0.311], ["Cr", "8d", 0.25, 0.065, 0.521], ["C", "4c", 0.459, 0.25, 0.062], ["C", "8d", 0.028, 0.029, 0.842]]}}, "notes_on_the_results": {"notes": ["It was stopped before it finished."]}, "run_times": {"this_calculation": ["The learned potential PET-OMat, first guess at the structure, which DFT may not use (40 atoms): 16 s on 4 vCPUs (AMD EPYC).", "VASP, r²SCAN single point (40 atoms, 12 k-points, spin-polarised, light settings): 37 min on 4 vCPUs (Intel Xeon).", "The learned potential PET-OMat, finite-difference Hessian to precondition DFT's relaxation (40 atoms): 10 s on 4 vCPUs (Intel Xeon).", "VASP, r²SCAN relaxation, unfinished (40 atoms, 60 k-points, spin-polarised): 10 h on 32 vCPUs (AMD EPYC).", "Together these used 323 vCPU-hours."]}}